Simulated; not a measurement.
{"formula": "Cs3Sb2I9", "space_group": "P-3m1", "property": "relaxed structure and ground state", "method": {"name": "vdW-DF3-opt2", "program": "VASP 6.6.1", "in_general": "The crystal is relaxed with density functional theory in VASP, a plane-wave PAW code, using vdW-DF3-opt2, a nonlocal van der Waals functional, with spin. DFT starts from a learned potential's guess (PET-MAD or PET-OMat) where that lies near the starting structure, and from the starting structure too where the guess goes far. A few collinear magnetic orders are tried wherever a moment survives, and the relaxation keeps the starting symmetry unless such an order lowers it. All this is at 0 K, for perfectly ordered crystals, without zero-point energy, spin–orbit coupling or a Hubbard U. VASP gives the energies, forces and stresses, and our own optimiser moves the atoms and the cell, with the stress corrected for the finite cutoff.", "caveats": ["Spin–orbit coupling, which is left out, may narrow this gap. In our tests on 207 iodides, pooled over methods from PBE and r²SCAN to hybrids and G₀W₀, it took 0.2 eV off the gap in the median, and up to 0.5."]}, "structure": {"cell": {"a": 8.351, "c": 10.333}, "sites": [["Cs", "1a", 0, 0, 0], ["Cs", "2d", "1/3", "2/3", 0.3298], ["Sb", "2d", "1/3", "2/3", 0.809], ["I", "3e", 0.5, 0, 0], ["I", "6i", 0.1633, 0.8367, 0.6598]], "relaxed_in": "vdW-DF3-opt2", "starting_structure": "a measured one from the Crystallography Open Database", "before_relaxation": {"space_group": "P-3m1", "cell": {"a": 8.435, "c": 10.39}, "sites": [["Cs", "1a", 0, 0, 0], ["Cs", "2d", "1/3", "2/3", 0.3257], ["Sb", "2d", "1/3", "2/3", 0.8096], ["I", "3e", 0.5, 0, 0], ["I", "6i", 0.1677, 0.8323, 0.6608]]}}, "values": {"volume_Å3_per_atom": 44.58, "density_g_per_cm3": 4.75, "formation_energy_eV_per_atom": -0.913, "band_gap_eV": 1.3, "least_direct_gap_eV": 1.36, "magnetic_order": "none"}, "measured": ["Measured at an unlisted temperature: a = 8.435 Å and c = 10.390 Å (Zhurnal Strukturnoi Khimii 40, 705, 1999; COD 1520793). The relaxed volume is 2.5% smaller. In the measured cell, the relaxed fractional coordinates put every atom within 0.07 Å of its measured place."], "notes_on_the_results": {"notes": ["Relaxed Cs₃Sb₂I₉: space group P-3m1, 14 atoms in the primitive cell, 44.58 Å³ per atom, 4.75 g/cm³", "Neighbours: Cs1 has 12 I (6 at 4.18 and 6 at 4.24 Å) [CsI₁₂ cuboctahedron]. Cs2 has 12 I (3 at 4.17, 6 at 4.18 and 3 at 4.20 Å) [CsI₁₂ cuboctahedron]. Sb has 6 I (3 at 2.90 and 3 at 3.12 Å) [SbI₆ octahedron, angles 84 to 94°]. I1 has 2 Sb at 3.12 Å (180° apart) and 4 Cs (2 at 4.17 and 2 at 4.18 Å). I2 has 1 Sb at 2.90 Å and 4 Cs (2 at 4.18, 1 at 4.20 and 1 at 4.24 Å).", "Formation energy: −0.913 eV per atom, from bcc Cs (space group Im-3m), rhombohedral Sb (space group R-3m) and solid I₂ (space group Cmce).", "Magnetism: no moments survive from a start with parallel spins.", "Band gap (vdW-DF3-opt2): 1.30 eV, indirect, from a point near k = (0.16, 0.1, 0.01) to Γ. At their nearest, the two edges' k-points lie 0.20 Å⁻¹ apart. The least direct gap is 1.36 eV, at Γ. Spin–orbit coupling, which is left out, may narrow this gap. In our tests on 207 iodides, pooled over methods from PBE and r²SCAN to hybrids and G₀W₀, it took 0.2 eV off the gap in the median, and up to 0.5. Here k is in the reciprocal axes of the conventional cell."]}, "run_times": {"this_calculation": ["VASP, vdW-DF3-opt2 single point (14 atoms, 9 k-points, spin-polarised, light settings): 80 s on 16 vCPUs (AMD EPYC).", "The learned potential PET-OMat, finite-difference Hessian to precondition DFT's relaxation, 2 runs (14 atoms): 11 to 12 s each on 4 vCPUs (AMD EPYC).", "VASP, vdW-DF3-opt2 relaxation, 2 runs (14 atoms): 3.5 min (36 k-points, 3 steps) and 4.8 min (9 k-points, 5 steps) on 16 vCPUs.", "VASP, vdW-DF3-opt2 single point with band energies (14 atoms, 18 k-points, bands at 80 k-points): 6.3 min on 16 vCPUs (AMD EPYC).", "Together these used 4.3 vCPU-hours."]}}